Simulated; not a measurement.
{"formula": "RbBa2P5O15", "space_group": "Pc", "property": "relaxed structure and ground state", "method": {"name": "BLYP", "program": "dft", "in_general": "The crystal is relaxed with density functional theory in a plane-wave PAW code, using BLYP, a GGA functional, with spin. DFT starts from a learned potential's guess (PET-MAD or PET-OMat) where that lies near the starting structure, and from the starting structure too where the guess goes far. A few collinear magnetic orders are tried wherever a moment survives, and the relaxation keeps the starting symmetry unless such an order lowers it. All this is at 0 K, for perfectly ordered crystals, without zero-point energy, spin–orbit coupling, a Hubbard U or long-range dispersion forces."}, "structure": {"cell": {"a": 8.947, "b": 7.542, "c": 14.325, "beta": 128.55}, "sites": [["Rb", "2a", -0.0087, 0.1418, -0.0046], ["Ba", "2a", 0.1812, 0.3404, 0.3756], ["Ba", "2a", 0.5921, 0.3623, 0.2906], ["P", "2a", 0.0934, 0.3902, 0.6084], ["P", "2a", 0.391, 0.1507, 0.9842], ["P", "2a", 0.4196, 0.1582, 0.7866], ["P", "2a", 0.764, 0.3421, 0.6209], ["P", "2a", 0.804, 0.05, 0.1843], ["O", "2a", 0.1956, 0.4588, 0.1963], ["O", "2a", 0.2349, 0.2219, 0.6502], ["O", "2a", 0.2871, 0.0151, 0.4718], ["O", "2a", 0.3331, 0.2101, 0.8562], ["O", "2a", 0.366, 0.3119, 0.0363], ["O", "2a", 0.4383, 0.0383, 0.2825], ["O", "2a", 0.5796, 0.3511, 0.4949], ["O", "2a", 0.5837, 0.2801, 0.8283], ["O", "2a", 0.6157, 0.1092, 0.0533], ["O", "2a", 0.7738, 0.1624, 0.6868], ["O", "2a", 0.8052, 0.1249, 0.2824], ["O", "2a", 0.8218, 0.4898, 0.7078], ["O", "2a", 0.9327, 0.3003, 0.6111], ["O", "2a", 0.971, 0.0926, 0.1879], ["O", "2a", 1.0033, 0.4262, 0.4794]], "relaxed_in": "BLYP", "starting_structure": "a measured one from the Crystallography Open Database", "before_relaxation": {"space_group": "Pc", "cell": {"a": 8.681, "b": 7.312, "c": 13.837, "beta": 128.5}, "sites": [["Rb", "2a", 0, 0.1419, 0], ["Ba", "2a", 0.1846, 0.3415, 0.3802], ["Ba", "2a", 0.5922, 0.3731, 0.2901], ["P", "2a", 0.092, 0.395, 0.6084], ["P", "2a", 0.3895, 0.158, 0.984], ["P", "2a", 0.4145, 0.1497, 0.7819], ["P", "2a", 0.761, 0.3446, 0.6209], ["P", "2a", 0.8058, 0.0506, 0.1867], ["O", "2a", 0.1997, 0.4541, 0.1991], ["O", "2a", 0.2359, 0.2261, 0.6442], ["O", "2a", 0.291, 0.0118, 0.4781], ["O", "2a", 0.3274, 0.2117, 0.851], ["O", "2a", 0.3575, 0.3255, 0.0327], ["O", "2a", 0.4195, 0.0506, 0.2748], ["O", "2a", 0.5796, 0.3578, 0.4915], ["O", "2a", 0.5911, 0.2612, 0.8286], ["O", "2a", 0.6195, 0.1222, 0.0555], ["O", "2a", 0.7635, 0.1626, 0.6838], ["O", "2a", 0.8168, 0.1234, 0.2912], ["O", "2a", 0.8184, 0.4955, 0.7093], ["O", "2a", 0.9381, 0.2991, 0.6175], ["O", "2a", 0.9764, 0.0848, 0.1891], ["O", "2a", 0.9928, 0.4389, 0.4768]]}}, "values": {"volume_Å3_per_atom": 16.43, "density_g_per_cm3": 3.32, "formation_energy_eV_per_atom": -2.476, "band_gap_eV": 5.09, "least_direct_gap_eV": 5.11, "magnetic_order": "none"}, "measured": ["Measured at 173 K: a = 8.681 Å, b = 7.312 Å, c = 13.837 Å and β = 128.50° (Zhao et al., Journal of the American Chemical Society, 2014; COD 4121993). The relaxed volume is 10.0% larger. In the measured cell, the relaxed fractional coordinates put every atom within 0.16 Å of its measured place."], "notes_on_the_results": {"notes": ["Relaxed RbBa₂P₅O₁₅: space group Pc, 46 atoms in the primitive cell, 16.43 Å³ per atom, 3.32 g/cm³", "Neighbours: Rb has 10 O at 2.90 to 3.61 Å [2 more O at 3.90 to 3.94 Å]. Ba1 and Ba2 have 8 O at 2.67 to 3.19 Å [more O from 3.63 Å]. P1, P2, P3, P4 and P5 have 4 O at 1.50 to 1.66 Å. O1, O5 and O15 have 1 P at 1.51 Å, 2 Ba at 2.80 to 3.19 Å and 1 Rb at 3.27 to 3.28 Å. O2 and O10 have 2 P at 1.62 to 1.66 Å (130 to 139° apart) and 1 Rb at 3.34 to 3.55 Å. O3, O8 and O14 have 1 P at 1.50 Å, 1 Ba at 2.68 to 2.82 Å and 1 Rb at 2.90 to 3.10 Å. O4, O9 and O13 have 2 P at 1.61 to 1.65 Å (133 to 144° apart). O6 has 1 P at 1.50 Å, 1 Ba at 2.77 Å and 1 Rb at 3.61 Å. O7 and O12 have 1 P at 1.50 to 1.51 Å and 2 Ba at 2.84 to 3.15 Å. O11 has 1 P at 1.51 Å, 2 Ba at 2.67 and 3.18 Å and 1 Rb at 3.13 Å. The shortest Ba–P distance is 3.49 Å and Rb–P 3.68 Å.", "Formation energy: −2.476 eV per atom, from bcc Rb (space group Im-3m), bcc Ba (space group Im-3m), black P (space group Cmce; measured enthalpies usually start from red P or else from white P, which lies higher) and O₂ molecules.", "Magnetism: no moments survive from a start with parallel spins.", "Band gap (BLYP): 5.09 eV, indirect, from the zone-boundary point k = (0.5, 0.5, 0) to Γ. The least direct gap is 5.11 eV, at Γ. Here k is in the reciprocal axes of the conventional cell."]}, "run_times": {"this_calculation": ["The learned potential PET-MAD, first guess at the structure, which DFT may not use (46 atoms): 21 s on 4 vCPUs (AMD EPYC).", "BLYP single point, 2 runs (46 atoms): 38 s (18 k-points, spin-polarised) and 44 s (60 k-points) on 16 vCPUs (AMD EPYC).", "BLYP relaxation (46 atoms, 18 k-points, 9 steps): 44 s on 16 vCPUs (Intel Xeon).", "BLYP single point with band energies, 2 runs (46 atoms, 18 k-points): 51 s (bands at 29 k-points) and 83 s (bands at 59 k-points) on 16 vCPUs (Intel Xeon).", "Together these used 71 vCPU-minutes."]}}